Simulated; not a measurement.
{"fragment": "CH3N(CH3)NH", "formula": "C2H7N2", "face": "HfN(100)", "about": "Part of a network of reactions for the thermal atomic layer deposition of HfN on itself. The slab was cut from the crystal at rev-vdW-DF2's lattice (a = 4.529 Å), and is 6.9 Å thick, with its lowest 50% of atoms held and Hf and N outermost. In rev-vdW-DF2 it had the lowest surface energy of 6 endings with the film's own formula, of 6 low-index faces that aren't polar, each in its smallest cell. In rev-vdW-DF2's tests of this slab with Cl, CO and an adatom, a finer k-mesh than the energies' moved an energy of adsorption by up to 0.02 eV (1.1%), a wider cell (where the site was the same) by 0.01 eV (0.6%), and more held layers by 0.07 eV (3.0%), where the percentages are of those energies' mean size. Its low work function can bring the program's warning of density in the vacuum, but 7.5 Å more vacuum moved the energies of NH₃, NH₂ and Br by at most 0.001 eV (0.1% of their binding). Vibrations are taken on a rigid slab, so by the reduced mass the stretch of a bond to one of its N, other than H's, can be a quarter or more too low.", "method": "Plane-wave PAW DFT. rev-vdW-DF2 made the structures and vibrations, from starts that learned potentials proposed, and r²SCAN+rVV10, optB88-vdW and RPBE are single points on those structures. optB88-vdW is close kin to rev-vdW-DF2, so their agreement shows little, and RPBE has no dispersion, so it binds large fragments too weakly. A star marks what is adsorbed. Each fragment is alone in its cell on a clean face, where a film that grows is crowded and rough. Energies are electronic, with no zero-point energy unless they say so. The slab is Hf40N40, with its lowest 40 atoms held, in a cell of 1.03 nm² by 25 Å, with a dipole correction. Its k-mesh is 2×2 shifted for structures and 3×3 for energies, which are extrapolated from a Gaussian smearing of 0.2 eV. Each energy had a search for lower electronic states. rev-vdW-DF2's also tested for a magnet, and the other methods have spin only where it found one. Free molecules and solids were relaxed in rev-vdW-DF2 too, in cells and meshes of their own, and each method has one cutoff for them and the slab. Atoms count as bonded within 1.22 times the sum of their covalent radii plus 0.1 Å, and hollows of different stacking aren't told apart. Wavenumbers are with the slab held still, so by the reduced mass the stretch of a bond to one of its atoms is too low, by up to about half where that atom is much the lighter.", "search": "The learned potential PET-MAD relaxed 112 starts, which were made by docking it at random sites. It then tried 64 changes to the lowest. Another learned potential relaxed 144 more starts. DFT relaxed 2 of the proposed structures.", "known_errors": ["Against 9 binding energies of H, O and small molecules on Ru, Rh and Ir, derived from measurements, the mean absolute error was 0.33 eV (29% of the mean size) in rev-vdW-DF2, 0.49 (43%) in r²SCAN+rVV10, 0.33 (29%) in optB88-vdW and 0.29 (25%) in RPBE. In rev-vdW-DF2, all of them were too strong. RPBE's error is mostly that of NH₃ and two alkanes, which it binds too weakly or not at all. In rev-vdW-DF2, 7 differences between them of over 0.2 eV (0.61 on average) were 25% off, and 100% had the right sign. So rev-vdW-DF2 missed our pass mark (0.2 eV and 25%, with differences under 50% off and 85% right in sign). Trends between faces are barely tested. No measured case had a halogen, a precursor or a large ligand, or was on Mo or a compound.", "A random 75 early fragments were searched again, about three times as hard and from another seed. In rev-vdW-DF2 that found a state over 0.1 eV lower (3% of a mean formation energy) in 6 of them, by at most 0.8 eV. The larger ones among them had had about 50 to 65 starts on PET-MAD, where later ones have 112."], "formation_energy_eV": {"reaction": "2 CH4(g) + 2 NH3(g) → CH3N(CH3)NH* + 3.5 H2(g)", "rev-vdW-DF2": 1.49, "r²SCAN+rVV10": 1.55, "optB88-vdW": 1.27, "RPBE": 2.97, "range": "1.70 eV, 93% of their mean size (0.28 eV without RPBE)", "signs": "agree"}, "in_rev-vdW-DF2": {"bonded": "N to 1 Hf (×2)", "bonds_to_the_slab_Å": {"N5–Hf(s)": [2.52], "N10–Hf(s)": [2.15]}, "own_bonds_Å": {"C1–N5": 1.48, "N5–C6": 1.48, "N5–N10": 1.45}, "bader_charge_e": -0.69, "bader_charges_e": {"C1": 0.29, "N5": -0.69, "C6": 0.29, "N10": -0.87}, "work_function_eV": {"clean": 2.87, "with_it": 2.5}, "d_band_centre_of_the_bonded_atoms_when_clean_eV": 1.44, "largest_move_of_a_slab_atom_Å": 0.23, "wavenumbers_cm-1": "80 107 129 185 193 277 301 312 363 443 477 562 814 938 956 1062 1132 1159 1177 1345 1359 1387 1412 1427 1432 1447 2876 2883 2958 2963 2999 3002 3311", "poses_and_their_eV_above_it_on_the_structures_mesh": [["N to 1 Hf (×2)", 0.0], ["N to 2 Hf", 0.47]], "structure_Å": "C1 0.00 0.00 3.02; H2 -1.06 -0.31 3.08; H3 0.41 0.13 4.04; H4 0.08 0.96 2.49; N5 0.78 -1.00 2.26; C6 0.76 -2.28 3.00; H7 1.17 -2.15 4.02; H8 -0.27 -2.67 3.07; H9 1.40 -3.00 2.46; N10 2.15 -0.55 2.11; H11 2.56 -0.42 3.04; Hf(s) -0.16 -1.32 -0.06; Hf(s) 2.84 -0.32 0.09"}, "run_times": ["a search for a fragment's poses with the learned potential PET-MAD (91 atoms): 402 s on 16 vCPUs (AMD EPYC).", "relaxations with a learned potential, and not DFT (91 atoms): 31 s on one shared H100.", "rev-vdW-DF2 relaxation of a slab, 3 runs (80 to 91 atoms): 41 to 202 s each on 16 vCPUs (AMD EPYC, Intel Xeon).", "rev-vdW-DF2 single point on a slab, with a search for lower electronic states, 3 runs (80 to 91 atoms): 50 to 641 s each on 16 vCPUs (AMD EPYC, Intel Xeon).", "r²SCAN+rVV10 single point on a slab, with a search for lower electronic states, 2 runs (80 to 91 atoms): 185 to 236 s each on 16 vCPUs (AMD EPYC).", "optB88-vdW single point on a slab, with a search for lower electronic states, 2 runs (80 to 91 atoms): 68 to 114 s each on 16 vCPUs (AMD EPYC, Intel Xeon).", "RPBE single point on a slab, with a search for lower electronic states, 2 runs (80 to 91 atoms): 60 to 90 s each on 16 vCPUs (AMD EPYC, Intel Xeon).", "rev-vdW-DF2 force constants of an adsorbate by finite differences in the DFT code, 2 runs (91 atoms): 988 to 990 s each on 16 vCPUs (AMD EPYC, Intel Xeon)."]}